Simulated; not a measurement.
{"formula": "BaRh2Si2", "space_group": "P2_1/c", "property": "pair of antisites", "of": {"defect": "Rh and Si on each other's sites", "charge": 0}, "method": {"name": "r²SCAN supercell, relaxed in a fixed cell", "program": "dft", "known_error": "It wasn't checked against measurement; in our tests larger cells changed it by up to 0.52 eV, and may change it by more where the two atoms aren't neighbours or leave their sites."}, "notes": ["Two nearby atoms of unlike elements, from among Ba, Rh and Si, were exchanged in a supercell of 60 atoms that repeats every 10.2 Å, and all atoms were relaxed in the fixed cell.", "An element's sites are numbered in the order in which the structure lists them."], "caution": "The crystal's structure or ground state is in some doubt; see the notes after the results.", "values": {"energy_to_exchange_two_nearby_atoms_eV": 3.42}, "structure": {"cell": {"a": 7.927, "b": 6.72, "c": 7.679, "beta": 91.36}, "sites": [["Ba", "4e", 0.2358, 0.1152, 0.4953], ["Rh", "4e", 0.1391, 0.668, 0.6717], ["Rh", "4e", 0.3785, 0.6032, 0.386], ["Si", "4e", 0.0749, 0.5781, 0.3731], ["Si", "4e", 0.4358, 0.6507, 0.6847]], "relaxed_in": "r²SCAN", "starting_structure": "a calculated one from the Materials Project"}, "ground_state": {"method": "r²SCAN", "program": "dft", "energy_above_hull_meV_per_atom": 0, "magnetic_order": "none"}, "notes_on_the_results": {"notes": ["The cheapest pair that stays exchanged is Rh1–Si1 (2.37 Å), whose exchange takes 3.42 eV.", "The mean distance to the atoms that were nearest to each site goes from 2.38 to 2.40 Å with Si on Rh1's site (3 Si and 1 Rh, which end at 2.27 to 2.46 Å) and from 2.42 to 2.56 Å with Rh on Si1's site (2 Si and 3 Rh, which end at 2.27 to 2.74 Å).", "A learned potential (PET-OMat) gave DFT its first guesses, and found no other low minimum by pushing the atoms around this pair, leaving aside any in which it goes back. Also relaxed: Rh1–Si1 (2.41 Å), 0.03 eV higher; Rh1–Si1 (2.39 Å), 0.08 eV higher; Rh2–Si2 (2.32 Å), 0.48 eV higher; Rh1–Si2 (2.35 Å), 0.51 eV higher; Rh2–Si1 (2.41 Å), 0.56 eV higher; Rh2–Si2 (2.35 Å), 0.89 eV higher; Ba–Si2 (3.40 Å), 2.32 eV higher; Ba–Rh1 (4.03 Å), 2.35 eV higher; Ba–Si1 (3.93 Å), 3.48 eV higher; Ba–Si2 (4.18 Å), 3.59 eV higher. Part of that comparison is only on the relaxation's coarser k-points. Ba–Rh1 (3.52 Å), Ba–Rh1 (3.39 Å), Ba–Rh1 (3.21 Å), Ba–Rh2 (3.58 Å), Ba–Rh2 (3.50 Å), Ba–Si2 (3.54 Å), Ba–Rh2 (3.69 Å), Ba–Si2 (3.37 Å), Ba–Si1 (3.71 Å), Ba–Si1 (3.38 Å), Ba–Si1 (3.45 Å), Ba–Si1 (3.48 Å) and Ba–Rh1 (3.98 Å) don't count, since on relaxing one of the two atoms goes back to its own site. But the exchange of Ba–Rh1 (3.52 Å) then leaves another defect, with an atom of Rh 3.0 Å from the nearest Rh site. That takes only about 3.0 eV, on the relaxation's k-points and with no further check, so the crystal may disorder more easily than its swap suggests. Further pairs were relaxed only with that potential, which puts Ba–Si2 (3.78 Å) and Ba–Rh2 (3.72 Å) higher, though it can misrank them.", "The remaining notes are on the crystal's structure and ground state.", "Learned potentials relaxed some other structures of this formula and put them higher, and DFT didn't calculate them, so one may still be lower."]}, "run_times": {"this_property": ["The learned potential PET-OMat, relaxations of a supercell with an antisite pair, 2 runs (60 atoms): 61 s (22 defect positions) and 67 s (4 defect positions) on 16 vCPUs (AMD EPYC).", "r²SCAN relaxation in a fixed cell, 26 runs (60 atoms, 18 k-points): from 48 s (6 steps) to 5.3 min (21 steps) on 16 vCPUs, summing to 68 min.", "r²SCAN single point, 53 runs: from 57 s (60 atoms, 18 k-points, spin-polarised) to 3.8 min (60 atoms, 144 k-points) on 16 vCPUs, summing to 86 min.", "r²SCAN single point (20 atoms, 54 k-points): 23 s on 4 vCPUs (AMD EPYC).", "Together these used 42 vCPU-hours.", "Its runs, timed or not, include those on the perfect crystal."]}}